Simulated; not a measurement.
{"formula": "Ba3Nb2O7", "space_group": "I4/mmm", "property": "thermal expansion", "method": {"name": "the quasi-harmonic approximation to first order (Grüneisen's relation), by finite displacements in r²SCAN", "program": "The DFT code for the forces and stresses, with our own scripts for the phonons and their sums", "known_error": "In our test of r²SCAN on 24 metals, mostly elements, the mean coefficient near 300 K was typically 10% from the measured one, and nine in ten were within 27%, while along an axis r²SCAN and PBEsol differed by up to 7 × 10⁻⁶/K in seven metals, and by 17 in a layered one."}, "notes": ["The phonons are frozen waves at 3 special wavevectors, in supercells of up to 24 atoms, with the crystal pulled and pushed by up to 0.8%.", "The modes and the stiffness are kept as at 0 K, so above 300 K a real crystal's coefficient usually rises further than these do.", "The full quasi-harmonic approximation, which lets the crystal soften as it swells, is no surer than the first order. Here the full approximation takes each frequency as a straight line in the strain. In our test on seven cubic crystals, a fifth to a third of its rise over the first-order value came from that simplification.", "The middle third of the modes may mix unlike ones, so its mean frequency may be that of none of them.", "In our test, a finer set of wavevectors typically moved the Grüneisen parameter of a group of modes by under 0.1, but by up to 0.4, and its mean frequency by up to 6%.", "The listed modes are at the volume of 0 K, and their Grüneisen parameters are for pressure from all sides. A single mode's is less sure than a group's, above all at a low frequency.", "In a metal the axes are much less sure than their mean.", "Left out are defects, melting and other changes of phase, and any anharmonicity beyond the modes' shift with strain.", "A mean coefficient is over the directions, and at one temperature unless a range is named. The bulk moduli are Reuss's bound. Those at 0 and 300 K are the static lattice's at those temperatures' volumes, so they have only the softening that comes from swelling. The modes are grouped by frequency, and their Grüneisen parameters are weighted by heat capacity. Those, the thermal pressures and any compliances are at the volume of 0 K with zero-point motion, and the mean coefficient is the thermal pressure over three times the modulus there.", "Wavevectors q are in the reciprocal axes of the conventional cell."], "values": {"mean_linear_expansion_at_300_K_1e-6_per_K": 8.7, "expansion_by_axis_at_300_K_1e-6_per_K": {"a": 8.6, "b": 8.6, "c": 8.8}, "thermal_pressure_by_axis_at_300_K_MPa_per_K": {"a": 3.7, "b": 3.7, "c": 3.4}, "compliances_at_0_K_per_TPa": {"S11 + S12": 3.48, "S13": -1.24, "S33": 5.31}, "mean_linear_expansion_by_temperature_1e-6_per_K": {"100 K": 4.7, "200 K": 7.4, "300 K": 8.7, "400 K": 9.4, "500 K": 9.7, "700 K": 10.1, "1000 K": 10.4, "1300 K": 10.5}, "mean_linear_expansion_from_300_to_1000_K_1e-6_per_K": 9.9, "fully_quasi_harmonic_expansion_at_300_K_1e-6_per_K": 9.2, "electrons_part_of_expansion_1e-6_per_K": 0.1, "mean_gruneisen_parameter_at_300_K": 1.55, "mean_frequency_by_third_of_the_modes_cm-1": {"lowest": 107, "middle": 269, "highest": 465}, "gruneisen_parameter_by_third_of_the_modes": {"lowest": 2.0, "middle": 1.0, "highest": 1.6}, "part_of_mean_expansion_by_third_of_the_modes_1e-6_per_K": {"lowest": 4.3, "middle": 2.0, "highest": 2.3}, "thermal_pressure_at_300_K_MPa_per_K": 3.6, "zero_point_swelling_percent_of_volume": 0.6, "volume_at_300_K_Å3_per_atom": 15.28, "density_at_300_K_g_per_cm3": 6.43, "static_bulk_modulus_GPa": 140, "bulk_modulus_at_0_K_GPa": 136, "bulk_modulus_at_300_K_GPa": 133, "heat_capacity_at_constant_pressure_at_300_K_J_per_K_mol_atoms": 21.3, "specific_heat_at_300_K_J_per_g_K": 0.361, "electrons_part_of_heat_capacity_J_per_K_mol_atoms": 0.2, "calculated_wavevectors": [{"at": "q = (0, 0, 1)", "percent_of_zone": 25.0, "modes_as_cm-1_and_gruneisen_parameter": [[36, -0.7], [36, -0.7], [52, 1.2], [52, 1.2], [74, 4.4], [90, 2.4], [90, 2.4], [91, 2.2], [131, 2.6], [131, 2.6], [136, 1.9], [136, 1.9], [136, 2.5], [152, 1.8], [199, 2.29], [219, 0.88], [219, 0.88], [234, 0.73], [234, 0.73], [332, 0.74], [332, 0.74], [344, 0.66], [352, 0.69], [362, 1.12], [362, 1.12], [363, 1.03], [363, 1.03], [387, 2.18], [398, 1.11], [469, 0.65], [499, 1.92], [508, 2.44], [508, 2.44], [518, 2.28], [518, 2.28], [534, 1.21]]}, {"at": "q = (1/2, 0, 1/2)", "percent_of_zone": 50.0, "modes_as_cm-1_and_gruneisen_parameter": [[81, 2.5], [81, 2.5], [88, 2.3], [90, 2.4], [91, 2.2], [98, 2.0], [107, 2.2], [109, 1.9], [129, 2.1], [142, 0.8], [159, 0.6], [171, 1.9], [180, 0.96], [209, 1.51], [223, 1.69], [228, 2.29], [246, 1.01], [254, 0.88], [260, 1.54], [317, 0.68], [325, 0.81], [327, 0.71], [350, 1.04], [358, 0.7], [376, 0.88], [390, 0.78], [394, 0.94], [409, 0.65], [440, 1.28], [453, 1.47], [465, 0.72], [493, 2.77], [502, 2.56], [503, 2.63], [531, 2.67], [576, 2.23]]}, {"at": "q = (1/2, 1/2, 0)", "percent_of_zone": 25.0, "modes_as_cm-1_and_gruneisen_parameter": [[93, 2.3], [96, 2.2], [98, 2.5], [103, 2.7], [109, 3.0], [110, 1.9], [111, 2.3], [112, 2.7], [118, 2.0], [158, 0.9], [176, 1.36], [183, 0.75], [184, 0.75], [184, 0.7], [199, 0.51], [202, 1.13], [239, 1.56], [241, 1.61], [258, 0.85], [307, 1.13], [309, 1.09], [342, 0.61], [346, 0.53], [357, 0.47], [359, 0.42], [401, 1.5], [414, 1.28], [415, 0.55], [415, 0.55], [431, 1.37], [443, 1.41], [553, 2.23], [558, 2.37], [593, 2.16], [613, 2.22], [649, 2.03]]}]}, "structure": {"cell": {"a": 4.093, "c": 21.657}, "sites": [["Ba", "2a", 0, 0, 0], ["Ba", "4e", 0, 0, 0.1857], ["Nb", "4e", 0, 0, 0.405], ["O", "2b", 0, 0, 0.5], ["O", "4e", 0, 0, 0.3095], ["O", "8g", 0, 0.5, 0.095]], "relaxed_in": "r²SCAN", "starting_structure": "a calculated one, made by putting other elements into a structure from the Materials Project or the Crystallography Open Database and relaxing it with the learned potential PET-OMat"}, "ground_state": {"method": "r²SCAN", "program": "dft", "energy_above_hull_meV_per_atom": 0, "magnetic_order": "none"}, "notes_on_the_results": {"notes": ["The wavevectors were chosen by the learned potentials PET-OMAD and PET-MAD, which give 10.9 and 8.8 × 10⁻⁶/K for the mean coefficient at 300 K, on structures that the potentials relaxed and DFT didn't. To judge by them, this set may miss the mean coefficient by 0.4 × 10⁻⁶/K, and an axis by 0.9.", "Modes with a negative Grüneisen parameter cancel under 1% of what the rest adds to the mean coefficient.", "In DFT the crystal has no imaginary mode at the wavevectors that were calculated for these numbers, near the volume that zero-point motion gives it. The electrons are smeared by 0.25 eV, which can hide an instability that comes from states near the Fermi level. The crystal is stable throughout the zone in the learned potentials PET-OMAD, PET-MAD and PET-OMat, on structures that the potentials relaxed and DFT didn't.", "A separate calculation of its harmonic spectrum, by frozen waves, found no imaginary mode at its own wavevectors."]}, "run_times": {"this_property": ["The learned potential PET-OMAD, relaxation, and quasi-harmonic phonons in supercells (12-atom unit cell): 74 s on 4 vCPUs (AMD EPYC).", "The learned potential PET-MAD, relaxation, and quasi-harmonic phonons in supercells (12-atom unit cell): 2.0 min on 4 vCPUs (AMD EPYC).", "The learned potential PET-OMat, relaxation, and quasi-harmonic phonons in supercells (12-atom unit cell): 81 s on 4 vCPUs (AMD EPYC).", "r²SCAN single point, 18 runs (12 atoms, 324 k-points): 25 to 36 s each on 4 vCPUs (Intel Xeon), summing to 8.6 min.", "r²SCAN single point, 100 runs (24 atoms): from 20 s (72 k-points, 535 eV cutoff) to 56 s (84 k-points) on 16 vCPUs (Intel Xeon), summing to 53 min.", "Together these used 15 vCPU-hours."]}}